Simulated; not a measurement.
{"formula": "Ba3SnS4", "space_group": "Pmm2", "property": "spin–orbit splittings at the band edges", "method": {"name": "r²SCAN with spin–orbit coupling", "program": "dft", "known_error": "In our tests on 11 semiconductors with no atom heavier than tellurium, r²SCAN's split-off energies were typically 5% under the measured ones (in Carrier and Wei, arXiv:cond-mat/0403409), while its gaps are usually too narrow, and its spin splittings have had only one test against measurement (Sakano et al., arXiv:1205.3005)."}, "notes": ["The bands, and so the gap, were made self-consistent with spin–orbit coupling, with no atom moved.", "Coordinates of k are in the reciprocal axes of the conventional cell."], "caution": "The crystal's structure or ground state is in some doubt; see the notes after the results.", "values": {"r²SCAN_gap_without_the_coupling_eV": 1.01, "r²SCAN_gap_with_the_coupling_eV": 0.95, "valence_top_at": "near k = (0.03, 0.5, 0.5)", "conduction_bottom_at": "near k = (0.04, 0.5, 0.5)", "valence_spin_splitting_meV": 6, "valence_spin_splitting_coefficient_α_eV_Å": 0.07, "conduction_spin_splitting_meV": 98, "conduction_spin_splitting_coefficient_α_eV_Å": 0.89}, "structure": {"cell": {"a": 4.433, "b": 12.254, "c": 4.528}, "sites": [["Ba", "1a", 0, 0, 0], ["Ba", "2h", 0.5, 0.2626, 0.5027], ["Sn", "1b", 0, 0.5, 0.9447], ["S", "1c", 0.5, 0, 0.4981], ["S", "1d", 0.5, 0.5, 0.2713], ["S", "2g", 0, 0.2591, 1.0041]], "relaxed_in": "r²SCAN+rVV10", "starting_structure": "a calculated one from the Open Quantum Materials Database"}, "ground_state": {"method": "r²SCAN+rVV10", "program": "dft", "energy_above_hull_meV_per_atom": 53, "magnetic_order": "none"}, "notes_on_the_results": {"notes": ["Without the coupling, neither edge is a threefold level that lies clear of the other bands, so no split-off energy is given.", "Spins at the valence edge: the band's two branches lie 5.8 meV apart. The edge lies 0.049 Å⁻¹ from the zone-boundary point k = (0, 0.5, 0.5), where time reversal makes them meet, and under 1 meV higher than the band there. Near that point they part by 2αk, with a linear coefficient α of 0.07 eV Å along [1 0 0] and next to nothing across it. The spins keep mostly to one axis, along [0 1 0]. Their component along it makes up 100% of their squared length, with each direction of k weighted by its splitting squared. Rashba's pattern makes up 49% of the spins' squared length, with the same weights.", "Spins at the conduction edge: the band's two branches lie 98 meV apart. The edge lies 0.059 Å⁻¹ from the zone-boundary point k = (0, 0.5, 0.5), where time reversal makes them meet, and 37 meV lower than the band there. Near that point they part by 2αk, with a linear coefficient α of 0.89 eV Å along [1 0 0] and next to nothing across it. The spins keep mostly to one axis, along [0 1 0]. Their component along it makes up 100% of their squared length, with each direction of k weighted by its splitting squared. Rashba's pattern makes up 46% of the spins' squared length, with the same weights.", "The remaining notes are on the crystal's structure and ground state.", "Learned potentials relaxed some other structures of this formula and put them higher, and DFT didn't calculate them, so one may still be lower.", "At its size, the gap in r²SCAN+rVV10 is typically 20 to 40% too narrow, by our tests, and can be under half the real one."]}, "run_times": {"this_property": ["r²SCAN single point, 2 runs (8 atoms): 10 s (36 k-points) and 17 s (144 k-points) on 4 vCPUs (AMD EPYC).", "r²SCAN single point with band energies, 2 runs (8 atoms, 36 k-points): 9 s (bands at 13 k-points) and 20 s (bands at 66 k-points) on 4 vCPUs (AMD EPYC).", "r²SCAN+SOC single point with band energies (8 atoms, 36 k-points, with a search for the band edges over many further k-points): 35 s on 16 vCPUs (AMD EPYC).", "Together these used 13 vCPU-minutes."]}}